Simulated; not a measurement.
{"material": "amorphous Ge₃₆Sb₃₀Te₃₄", "family": "infrared chalcogenide glasses", "design": {"base": "Te", "second": "Ge", "second_percent": 36, "third": "Sb", "third_percent": 30, "fourth": null, "fourth_percent": 0}, "nominal_atomic_percent": {"Ge": 36.0, "Sb": 30.0, "Te": 34.0}, "method": "One cell of this glass, which learned potentials quenched from the melt and DFT then relaxed. One cell's values scatter about the glass's. The melts were cooled under a load, which was chosen to bring six trial glasses near their measured densities. So fast a quench leaves more disorder than a real glass has, and the composition may really crystallise or unmix. The cells were relaxed in r²SCAN+rVV10 at one k-point, without spin, first by VASP and then more tightly by our DFT code, which moved this cell's atoms by up to 0.39 Å. The density, the neighbours, the spectrum and HSE06's levels are our DFT code's, of the cells as it left them. The moduli, the formation energy and any dielectric constant are VASP's, of the cells as VASP had left them. A cell counts as relaxed if no force is over 0.15 eV/Å. A learned potential proposes how the ions follow a strain or a field, and directions in which it slides are pinned. That can leave one cell's modulus a fifth too high. The moduli are Voigt's averages, an upper bound. Neighbours are counted within 0.4 Å of the sum of their covalent radii but not across four-membered rings, and their means are over the atoms. The mean bond length averages each kind of bond's median. The formation energy is from the elements' crystals and molecules, whose runs had their own cutoff and k-meshes, with no correction. The electrons' responses are plain r²SCAN's. The spectrum is our DFT code's, of independent electrons on a 2×2×2 mesh, with the empty bands raised by HSE06's shift. Tauc's line is fitted where α is 100,000 to 400,000 per cm. The index is at 1550 nm, from that spectrum alone. The index leaves out the defects' absorption, below the Tauc gap or under 0.25 eV in r²SCAN. A nearly gapless cell's index can be a fifth from the others'. In plain r²SCAN this cell's gap is 0.36 eV at Γ, but 0.14 eV on the spectrum's mesh, so a gap at Γ overstates its band gap.", "check_against_measurements": {"summary": "Against measurements on chalcogenide films and glasses, this method's mean error, and its root-mean-square error in a change, were: density 3% low and 4% (32 cases, and 1 with no value); Young's modulus 14% low and 20% (32 cases); index 7% high and 11% (18 cases); dielectric constant κ 4% high and 24% (8 cases, and 2 with no value); Tauc gap 22% low and 29% (27 cases). Over amorphous materials of all sorts, they were 1% high and 2% for 50 bond lengths, and 1% high and 13% for 53 coordination numbers. Between like materials the Tauc gap did no better than predicting no change. There were too few cases to judge dielectric constant κ. No formation energy or thermal conductivity was compared. The check didn't have our DFT code's relaxation, spectra and levels, so the errors with those are untested.", "properties": {"density": {"bar": "met", "least_change_taken_as_resolved": "10%"}, "Young's modulus": {"bar": "missed, with an error in a change of 20%, against a bar of 13% and 44% for predicting no change", "least_change_taken_as_resolved": "22%"}, "refractive index": {"bar": "missed, with an error in a change of 11%, against a bar of 3.5% and 22% for predicting no change", "least_change_taken_as_resolved": "13%"}, "mean bond length": {"bar": "missed, with an error in a change of 2.7% among films, against a bar of 2% and 22% for predicting no change", "least_change_taken_as_resolved": "4%"}, "mean coordination number": {"bar": "missed, with an error in a change of 13% (15% among films), against a bar of 10% and 69% for predicting no change", "least_change_taken_as_resolved": "17%"}}, "failed": {"Tauc gap, between like materials": "an error in a change of 29%, against a bar of 9% and 24% for predicting no change"}}, "atoms_in_the_cell": {"Ge": 36, "Sb": 30, "Te": 34}, "density_g_per_cm3": 5.777, "youngs_modulus_gpa": null, "mean_coordination": 3.08, "mean_bond_length_angstrom": 2.714, "formation_energy_ev_per_atom": 0.085, "refractive_index": 5.192, "tauc_gap_ev": 0.377, "bulk_modulus_gpa": null, "shear_modulus_gpa": null, "hse06_gap_between_levels_at_gamma_ev": 0.532, "failures": ["It gave no response to a field. As VASP had left it, its gap in r²SCAN is under 0.25 eV, which is too narrow for a finite field."], "structure_from_the_learned_potential": {"cubic_cell_side_angstrom": 14.459, "positions_angstrom": {"Ge": [[6.166, 0.449, 8.245], [5.448, 12.426, 8.07], [5.251, 6.631, 13.235], [2.898, 3.659, 5.611], [11.13, 9.48, 9.197], [10.648, 10.902, 0.701], [6.092, 13.978, 14.205], [0.207, 10.837, 0.6], [6.293, 1.715, 4.425], [9.889, 3.454, 4.473], [7.127, 9.835, 5.626], [9.221, 5.838, 4.407], [2.737, 2.582, 7.904], [11.65, 2.218, 9.822], [4.994, 2.585, 8.984], [0.835, 2.331, 9.491], [0.612, 5.513, 2.618], [2.28, 2.028, 3.86], [11.528, 1.61, 7.387], [10.762, 6.059, 11.093], [12.885, 10.162, 12.432], [13.028, 11.929, 6.616], [8.597, 3.973, 8.31], [9.364, 7.877, 12.138], [13.512, 3.741, 10.443], [13.784, 5.641, 8.97], [1.848, 6.948, 0.998], [3.563, 9.491, 6.161], [9.332, 2.392, 6.604], [7.588, 0.67, 6.234], [12.219, 3.315, 3.731], [11.21, 13.637, 6.991], [12.606, 5.31, 2.282], [8.884, 12.993, 6.351], [3.087, 3.919, 12.999], [9.91, 6.042, 8.533]], "Sb": [[12.129, 0.178, 11.463], [6.094, 4.808, 8.034], [8.622, 14.247, 13.334], [7.326, 5.052, 12.628], [10.841, 12.811, 9.652], [13.458, 3.077, 6.151], [7.113, 5.542, 2.807], [0.81, 7.201, 12.98], [1.319, 5.81, 5.322], [8.072, 2.707, 2.696], [1.351, 12.463, 3.747], [8.417, 2.555, 14.233], [4.31, 0.407, 3.14], [14.207, 8.495, 6.526], [0.269, 0.549, 4.758], [13.002, 1.092, 2.505], [0.034, 14.45, 8.447], [9.13, 2.769, 10.619], [3.637, 7.436, 4.421], [7.63, 9.67, 0.856], [3.522, 11.452, 0.315], [3.999, 10.807, 9.76], [2.274, 9.147, 2.51], [5.527, 4.188, 5.235], [5.308, 9.24, 13.707], [14.071, 8.696, 3.615], [0.381, 13.555, 11.147], [11.859, 5.288, 14.072], [6.389, 10.539, 11.401], [14.341, 4.267, 12.976]], "Te": [[4.722, 8.552, 8.264], [9.957, 10.452, 12.46], [11.55, 9.628, 6.475], [12.697, 12.374, 14.052], [6.351, 8.628, 3.156], [1.496, 10.264, 12.687], [3.358, 6.241, 11.462], [1.384, 10.812, 6.775], [8.158, 0.135, 9.972], [8.951, 11.326, 4.374], [4.364, 13.015, 12.51], [12.835, 7.626, 10.429], [2.663, 14.426, 7.334], [11.028, 14.247, 4.088], [1.553, 13.534, 1.105], [6.042, 12.23, 1.716], [5.43, 2.832, 11.64], [11.201, 2.517, 14.121], [13.223, 11.181, 9.488], [4.097, 5.552, 0.918], [8.486, 7.246, 6.522], [1.209, 3.09, 1.695], [1.762, 6.107, 8.464], [13.161, 11.429, 3.583], [12.097, 5.664, 6.939], [11.153, 7.247, 3.299], [2.119, 1.335, 11.519], [7.302, 7.883, 10.525], [9.418, 13.333, 1.38], [12.968, 8.376, 0.136], [8.754, 6.9, 0.124], [7.9, 11.357, 8.215], [4.925, 11.731, 5.5], [4.927, 1.709, 0.692]]}}, "structure_relaxed_by_dft": {"cubic_cell_side_angstrom": 14.5, "positions_angstrom": {"Ge": [[6.19, 0.427, 8.353], [5.527, 12.431, 8.133], [5.266, 6.516, 13.189], [2.925, 3.751, 5.537], [11.081, 9.595, 9.158], [10.733, 10.91, 0.604], [6.101, 14.107, 14.205], [0.308, 10.507, 0.337], [6.327, 1.487, 4.549], [9.96, 3.424, 4.583], [7.174, 9.902, 5.548], [9.235, 5.769, 4.467], [2.783, 2.675, 7.831], [11.748, 2.25, 9.864], [5.021, 2.607, 8.986], [0.864, 2.432, 9.422], [0.653, 5.531, 2.572], [2.286, 2.041, 3.855], [11.542, 1.561, 7.465], [10.859, 6.104, 11.047], [12.934, 10.118, 12.357], [13.006, 12.105, 6.873], [8.641, 3.942, 8.394], [9.399, 7.891, 12.135], [13.56, 3.847, 10.409], [13.849, 5.758, 8.904], [1.853, 6.957, 0.882], [3.506, 9.561, 6.131], [9.366, 2.364, 6.69], [7.649, 0.592, 6.389], [12.285, 3.274, 3.82], [11.136, 13.637, 7.522], [12.687, 5.285, 2.358], [8.974, 12.998, 6.462], [3.111, 3.744, 13.195], [9.975, 6.015, 8.528]], "Sb": [[12.297, 0.398, 11.678], [6.175, 4.876, 8.11], [8.641, 0.178, 13.47], [7.29, 4.93, 12.286], [10.729, 13.005, 10.139], [13.492, 3.007, 6.252], [6.99, 5.135, 3.077], [0.831, 7.094, 12.844], [1.367, 5.903, 5.232], [8.217, 2.395, 2.896], [1.338, 12.533, 3.741], [8.213, 2.941, 14.435], [4.267, 0.369, 3.167], [14.237, 8.54, 6.428], [0.219, 0.531, 4.704], [12.885, 1.05, 2.523], [0.092, 0.025, 8.503], [9.207, 2.724, 10.697], [3.649, 7.533, 4.333], [7.598, 9.489, 0.715], [3.475, 11.653, 0.289], [3.986, 10.776, 9.727], [2.284, 9.203, 2.38], [5.621, 3.952, 5.399], [5.15, 9.13, 13.694], [14.108, 8.825, 3.5], [0.44, 13.732, 11.249], [11.988, 5.238, 14.185], [6.3, 10.534, 11.484], [14.399, 4.201, 12.968]], "Te": [[4.797, 8.604, 8.183], [9.836, 10.477, 12.518], [11.613, 9.724, 6.486], [12.858, 12.282, 14.022], [6.506, 8.572, 3.157], [1.38, 10.244, 12.352], [3.315, 5.973, 11.497], [1.334, 10.865, 6.862], [8.021, 0.119, 10.265], [8.951, 11.487, 4.333], [4.349, 13.119, 12.506], [12.844, 7.748, 10.311], [2.66, 0.093, 7.212], [11.033, 14.41, 4.302], [1.665, 13.748, 1.16], [6.05, 12.287, 1.594], [5.441, 2.78, 11.661], [11.003, 2.599, 14.338], [13.109, 11.374, 9.624], [4.153, 5.628, 0.955], [8.504, 7.21, 6.562], [1.27, 3.107, 1.658], [1.762, 6.366, 8.432], [13.233, 11.502, 3.517], [12.121, 5.631, 6.894], [11.095, 7.216, 3.253], [2.281, 1.437, 11.422], [7.423, 8.057, 10.414], [9.426, 13.276, 1.24], [13.068, 8.35, 0.084], [8.775, 6.89, 0.026], [7.96, 11.336, 8.258], [4.993, 11.769, 5.553], [4.962, 1.747, 0.786]]}}, "structure_as_vasp_had_left_it": {"cubic_cell_side_angstrom": 14.504, "positions_angstrom": {"Ge": [[6.134, 0.461, 8.29], [5.483, 12.462, 8.124], [5.26, 6.56, 13.238], [2.892, 3.762, 5.52], [11.06, 9.573, 9.153], [10.82, 10.855, 0.685], [6.165, 14.066, 14.169], [0.348, 10.463, 0.319], [6.335, 1.623, 4.453], [9.955, 3.483, 4.595], [7.177, 9.902, 5.673], [9.278, 5.857, 4.456], [2.712, 2.688, 7.784], [11.677, 2.233, 9.901], [4.939, 2.624, 8.965], [0.829, 2.414, 9.424], [0.64, 5.541, 2.566], [2.301, 2.054, 3.83], [11.504, 1.564, 7.486], [10.894, 6.081, 11.117], [12.926, 10.121, 12.355], [13.006, 12.11, 6.855], [8.571, 3.971, 8.388], [9.42, 7.871, 12.234], [13.519, 3.817, 10.434], [13.82, 5.734, 8.928], [1.866, 6.971, 0.896], [3.494, 9.565, 6.157], [9.33, 2.385, 6.688], [7.597, 0.635, 6.309], [12.279, 3.301, 3.837], [11.105, 13.628, 7.473], [12.682, 5.31, 2.368], [8.935, 13.033, 6.398], [3.155, 3.737, 13.165], [9.938, 6.031, 8.592]], "Sb": [[12.241, 0.306, 11.645], [6.089, 4.884, 8.07], [8.743, 14.401, 13.41], [7.281, 4.938, 12.475], [10.645, 12.957, 10.08], [13.465, 3.034, 6.286], [7.076, 5.358, 2.955], [0.857, 7.097, 12.842], [1.331, 5.904, 5.23], [8.22, 2.585, 2.815], [1.353, 12.556, 3.753], [8.473, 2.677, 14.319], [4.308, 0.424, 3.094], [14.238, 8.531, 6.44], [0.258, 0.55, 4.749], [12.907, 1.055, 2.572], [0.07, 0.005, 8.49], [9.103, 2.717, 10.697], [3.645, 7.534, 4.359], [7.587, 9.49, 0.775], [3.474, 11.69, 0.275], [3.986, 10.763, 9.738], [2.341, 9.231, 2.379], [5.599, 4.094, 5.305], [5.15, 9.174, 13.722], [14.162, 8.84, 3.502], [0.442, 13.714, 11.237], [11.995, 5.219, 14.183], [6.322, 10.536, 11.482], [14.432, 4.22, 12.97]], "Te": [[4.824, 8.596, 8.191], [9.856, 10.467, 12.609], [11.608, 9.713, 6.484], [12.909, 12.267, 14.06], [6.453, 8.596, 3.221], [1.381, 10.232, 12.317], [3.346, 6.023, 11.503], [1.32, 10.87, 6.907], [7.955, 0.088, 10.214], [8.946, 11.411, 4.347], [4.394, 13.112, 12.463], [12.855, 7.748, 10.324], [2.648, 0.082, 7.2], [11.033, 14.397, 4.319], [1.671, 13.794, 1.171], [6.058, 12.286, 1.604], [5.473, 2.826, 11.663], [11.265, 2.487, 14.303], [13.067, 11.373, 9.622], [4.146, 5.613, 0.972], [8.492, 7.241, 6.579], [1.231, 3.103, 1.645], [1.747, 6.284, 8.433], [13.248, 11.514, 3.537], [12.074, 5.629, 6.931], [11.179, 7.297, 3.282], [2.283, 1.431, 11.403], [7.456, 8.004, 10.49], [9.455, 13.222, 1.325], [13.063, 8.34, 0.087], [8.745, 6.827, 0.136], [7.928, 11.372, 8.242], [4.99, 11.76, 5.547], [5.036, 1.745, 0.681]]}}, "notes_on_the_results": {"why_null": "Values of youngs_modulus_gpa, bulk_modulus_gpa and shear_modulus_gpa that aren't known to be sound are left out."}, "run_times": ["melt and quench on a learned NEP in LAMMPS, and an anneal on PET-MAD-S 1.6, 6 runs (100 atoms): 985 to 1,676 s each on 4 vCPUs (AMD EPYC).", "r²SCAN+rVV10 relaxation in our DFT code, 6 runs (100 atoms): 59 to 201 s each on 8 vCPUs (AMD EPYC).", "r²SCAN optical spectrum and HSE06 levels in our DFT code, 6 runs (100 atoms): 107 to 166 s each on 16 vCPUs (AMD EPYC)."]}